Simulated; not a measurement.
{"material": "amorphous SiO₂/largely crystalline HfO₂ with an oxide layer of 75% Th and 25% Sr", "family": "dipole layers between amorphous silica and largely crystalline hafnia", "design": {"dopant": "Sr", "codopant": "Th", "share": 75}, "added_cations_1e14_per_cm2": {"Sr": 1.81, "Th": 5.44}, "method": "Learned potentials made this structure. NEP89 quenched the two films, and PET-MAD relaxed them, and then, with every mass set to 25 u, melted the middle of the stack at 5000 K, held it at 3200 K for 4.5 ps, cooled it to 1400 K in 9 ps and then to 100 K, and relaxed it. r²SCAN at 500 eV (PAW, Γ point, dipole correction) then relaxed it for up to 12 steps, towards 0.12 eV/Å. Atoms tagged 0 stayed where the potentials put them, and those tagged 2 moved as one body. The undoped stacks' and crystalline oxides' values were calculated beforehand in the DFT code, with the same PAW files. A threshold shift is the vacuum step of a blank, which is the same stack with a layer of HfO₂, less this stack's.", "check_against_measurements": "This method missed its check: for six elements, differences between mean shifts were 0.32 V off, where 0.25 was allowed and predicting no change gives 0.44. That supports a large change's direction, and not its size. The other quantities are unchecked. Measured with Sr alone, in other stacks: the most negative of five caps of unknown dose (Kirsch et al., Applied Physics Letters, 2008), whose shifts were 0.25 to 0.6 V in size (Sivasubramani et al., VLSI Symposium 2007). No measured shift was compared for Th.", "limits": "There is no silicon channel, gate metal or fixed charge, and the layer was put at the interface by hand. The potentials have no explicit long-range electrostatics. PET-MAD's energies favour large dipoles more than r²SCAN's do, so it probably exaggerates differences between layers. The slab's free faces can set its gap. The melt's height is fixed by an assumed volume for each oxide, which the added thickness mostly repeats.", "note": "This is one small glass. Its step scatters from glass to glass by 0.6 to 1.2 V, depending on the layer, so only the mean of many is a prediction. A state's shares are as the DFT code divides it among the atoms, and another division would give other shares.", "zero_of_the_shifts": "The blank only adds HfO₂ to HfO₂, which should shift nothing, yet its vacuum step lies 0.26 ± 0.05 V from that of the stack with no layer, for an unknown cause. So the zero of these shifts is unsure by about that much, and those from the blank were mostly more negative than the measured ones.", "threshold_shift_of_all_cells_V": {"mean": -0.555, "standard_error": 0.072, "cells": 128, "mean_from_the_stack_with_no_layer": -0.291}, "r2SCAN": {"vacuum_step_hafnia_less_silica_eV": -0.817, "slab_gap_eV": 4.307, "highest_filled_state_shares": {"O": 0.95, "Si": 0.0, "Hf": 0.03, "Th": 0.01, "Sr": 0.0}, "lowest_empty_state_shares": {"O": 0.44, "Si": 0.0, "Hf": 0.53, "Th": 0.02, "Sr": 0.0}, "threshold_shift_V": -0.878, "largest_force_left_eV_per_angstrom": 0.095, "dopants": {"Sr": {"effective_coordination_number": 4.66, "oxygen_bond_angstrom": 2.469, "share_of_its_oxygens_on_Si": 0.64, "share_of_its_oxygens_on_Hf": 0.27}, "Th": {"effective_coordination_number": 5.71, "oxygen_bond_angstrom": 2.339, "share_of_its_oxygens_on_Si": 0.38, "share_of_its_oxygens_on_Hf": 0.54}}, "Si_O_Si_bridges": 42, "oxygens_on_one_Si": 12, "O_O_bonds": 0}, "structure_from_the_learned_potentials": {"cell_angstrom": [10.5, 10.5, 30.0], "elements": "O O O O O Si Si O O O O O O O Si O O Si O O O Si Si Si Si O O Si O O O Si O Si O O O O O O O Si O O O Si O Si O O Si Si O O Si O Si O O Si Si O O O Si O Si O O Si O Si O O O O Hf Hf O Hf Hf O O O O O O O O Hf O O Hf Hf O Hf O Hf Hf O O O Hf O Hf Hf O Hf O Hf O O O O Hf O Hf Hf O Hf O Hf O Hf O O O O O O O O O O O O O O O Hf Hf Hf O O O O Th O O O O O O Th O Th Sr O Sr O Th Th Th O O O", "tags": "0001000011000001111000010111010011111001001001101011111011010011100111102112122122111112222121222111112112221121221212221112111222121122212121121111111111111111111111", "positions_angstrom": [[8.595, 2.858, 5.447], [7.49, 2.323, 7.757], [4.572, 2.184, 8.042], [5.496, 5.983, 11.251], [8.938, 7.068, 8.698], [7.246, 3.088, 6.348], [4.482, 1.883, 6.452], [7.182, 4.684, 6.631], [9.156, 4.704, 13.887], [5.224, 0.091, 9.397], [0.291, 10.341, 8.112], [3.583, 8.041, 5.995], [9.866, 8.601, 6.405], [5.073, 6.066, 6.559], [10.054, 2.414, 6.049], [0.871, 5.531, 12.813], [3.599, 6.398, 12.858], [5.053, 1.702, 9.482], [6.238, 2.49, 10.233], [5.875, 2.416, 5.768], [7.478, 7.368, 6.597], [3.532, 6.531, 6.599], [8.811, 2.454, 8.679], [6.048, 6.994, 10.113], [6.568, 6.095, 7.134], [8.464, 3.559, 9.814], [3.259, 9.66, 10.881], [3.986, 2.222, 12.011], [2.935, 6.519, 8.12], [3.37, 5.045, 10.253], [10.207, 0.818, 5.711], [3.209, 9.513, 6.583], [3.978, 3.841, 12.413], [8.913, 7.597, 10.253], [1.318, 9.729, 12.804], [1.035, 0.668, 10.682], [9.037, 1.138, 9.618], [2.65, 5.409, 5.785], [6.499, 6.269, 8.755], [8.107, 1.89, 12.028], [4.184, 0.282, 6.207], [2.167, 3.931, 6.326], [1.016, 5.69, 9.9], [8.343, 9.506, 8.224], [10.048, 2.59, 7.659], [7.506, 3.066, 11.073], [6.837, 5.801, 14.344], [9.527, 10.202, 9.121], [7.262, 4.292, 12.098], [0.786, 3.398, 5.623], [4.051, 5.35, 11.707], [2.12, 10.495, 11.665], [9.65, 9.072, 10.33], [4.891, 8.04, 9.73], [0.206, 5.313, 11.265], [2.064, 4.099, 7.961], [4.101, 9.415, 9.515], [3.796, 2.048, 10.427], [1.741, 9.798, 5.987], [0.246, 4.596, 14.063], [8.673, 8.107, 7.429], [3.147, 9.31, 8.185], [9.19, 6.342, 16.698], [0.743, 5.365, 15.446], [10.318, 5.222, 16.834], [3.262, 2.797, 5.922], [2.335, 5.307, 9.032], [9.575, 6.494, 11.244], [10.459, 3.744, 11.381], [7.548, 4.486, 13.711], [7.36, 7.737, 10.719], [0.245, 10.005, 6.521], [3.881, 2.843, 24.486], [0.74, 2.38, 18.216], [0.783, 10.246, 17.416], [1.44, 2.842, 24.547], [8.346, 0.61, 20.598], [2.589, 4.591, 24.121], [9.089, 8.091, 22.532], [2.781, 2.794, 17.977], [0.0, 6.341, 23.022], [9.13, 9.846, 24.483], [2.867, 4.465, 19.216], [6.782, 6.255, 21.086], [2.328, 9.523, 19.406], [2.54, 1.588, 19.841], [5.199, 1.619, 12.839], [9.129, 2.846, 24.485], [6.688, 2.843, 24.54], [2.588, 1.091, 24.12], [6.369, 1.094, 22.722], [4.826, 9.734, 20.838], [7.835, 4.593, 24.114], [9.356, 3.226, 19.013], [1.439, 9.84, 24.545], [0.002, 2.843, 23.016], [9.092, 1.1, 22.529], [0.863, 0.489, 19.326], [4.469, 1.213, 20.267], [7.277, 3.108, 18.015], [8.003, 2.695, 20.549], [2.643, 1.405, 12.532], [2.588, 8.09, 24.122], [9.293, 1.112, 18.929], [8.402, 7.117, 20.413], [5.25, 6.344, 23.012], [6.365, 4.594, 22.723], [7.836, 8.092, 24.114], [8.109, 0.868, 16.37], [1.199, 5.027, 20.236], [3.841, 1.094, 22.535], [2.396, 6.488, 20.83], [6.689, 6.344, 24.538], [3.882, 9.846, 24.492], [6.128, 8.895, 19.213], [3.84, 8.097, 22.535], [3.199, 8.194, 20.564], [7.838, 1.094, 24.112], [1.117, 1.092, 22.731], [0.004, 9.841, 23.016], [10.25, 6.389, 20.867], [6.696, 4.326, 20.36], [2.697, 7.389, 17.463], [5.251, 2.843, 23.013], [5.301, 6.556, 16.533], [7.774, 9.123, 20.485], [6.519, 0.574, 19.478], [1.115, 4.594, 22.735], [1.441, 6.341, 24.553], [3.884, 6.344, 24.489], [10.297, 10.173, 20.838], [6.689, 9.844, 24.54], [3.525, 4.263, 16.757], [0.145, 3.306, 20.656], [9.086, 4.599, 22.53], [3.837, 4.597, 22.532], [9.13, 6.342, 24.494], [4.54, 1.842, 18.327], [1.117, 8.088, 22.734], [6.48, 1.339, 17.484], [5.25, 9.844, 23.017], [3.894, 5.863, 17.961], [5.278, 2.883, 20.918], [6.366, 8.094, 22.723], [5.506, 1.305, 15.762], [5.348, 9.712, 17.586], [5.291, 7.483, 14.373], [6.458, 9.201, 14.075], [4.61, 7.53, 19.38], [8.369, 5.078, 19.342], [7.057, 3.234, 14.578], [9.552, 0.789, 14.146], [7.426, 7.457, 18.604], [3.09, 9.493, 17.013], [0.468, 5.164, 18.323], [10.381, 1.463, 16.139], [3.95, 2.855, 14.878], [2.415, 1.572, 16.338], [1.609, 7.67, 13.809], [3.455, 8.638, 15.01], [7.061, 0.892, 14.153], [10.393, 1.694, 12.288], [7.218, 5.431, 17.146], [5.629, 5.048, 18.817], [0.712, 3.056, 14.156], [9.547, 3.749, 16.802]]}, "structure_after_r2SCAN": {"cell_angstrom": [10.5, 10.5, 30.0], "elements": "O O O O O Si Si O O O O O O O Si O O Si O O O Si Si Si Si O O Si O O O Si O Si O O O O O O O Si O O O Si O Si O O Si Si O O Si O Si O O Si Si O O O Si O Si O O Si O Si O O O O Hf Hf O Hf Hf O O O O O O O O Hf O O Hf Hf O Hf O Hf Hf O O O Hf O Hf Hf O Hf O Hf O O O O Hf O Hf Hf O Hf O Hf O Hf O O O O O O O O O O O O O O O Hf Hf Hf O O O O Th O O O O O O Th O Th Sr O Sr O Th Th Th O O O", "tags": "0001000011000001111000010111010011111001001001101011111011010011100111102112122122111112222121222111112112221121221212221112111222121122212121121111111111111111111111", "positions_angstrom": [[8.595, 2.858, 5.447], [7.49, 2.323, 7.757], [4.572, 2.184, 8.042], [5.444, 6.027, 11.259], [8.938, 7.068, 8.698], [7.246, 3.088, 6.348], [4.482, 1.883, 6.452], [7.182, 4.684, 6.631], [9.111, 4.785, 13.764], [5.192, 0.115, 9.451], [0.291, 10.341, 8.112], [3.583, 8.041, 5.995], [9.866, 8.601, 6.405], [5.073, 6.066, 6.559], [10.054, 2.414, 6.049], [0.87, 5.535, 12.779], [3.502, 6.417, 12.805], [4.996, 1.723, 9.495], [6.15, 2.588, 10.197], [5.875, 2.416, 5.768], [7.478, 7.368, 6.597], [3.532, 6.531, 6.599], [8.811, 2.454, 8.679], [6.03, 7.002, 10.108], [6.568, 6.095, 7.134], [8.434, 3.582, 9.775], [3.203, 9.653, 10.881], [3.876, 2.238, 11.944], [2.935, 6.519, 8.12], [3.386, 5.027, 10.217], [10.207, 0.818, 5.711], [3.209, 9.513, 6.583], [3.886, 3.851, 12.376], [8.897, 7.6, 10.25], [1.267, 9.695, 12.815], [0.946, 0.61, 10.664], [9.018, 1.137, 9.609], [2.65, 5.409, 5.785], [6.499, 6.269, 8.755], [8.025, 1.935, 11.95], [4.184, 0.282, 6.207], [2.167, 3.931, 6.326], [1.027, 5.727, 9.892], [8.343, 9.506, 8.224], [10.048, 2.59, 7.659], [7.442, 3.125, 11.017], [6.769, 5.853, 14.277], [9.527, 10.202, 9.121], [7.211, 4.364, 12.02], [0.786, 3.398, 5.623], [4.001, 5.363, 11.686], [2.033, 10.462, 11.659], [9.629, 9.071, 10.325], [4.884, 8.06, 9.727], [0.2, 5.332, 11.242], [2.064, 4.099, 7.961], [4.076, 9.429, 9.532], [3.686, 2.074, 10.364], [1.741, 9.798, 5.987], [0.184, 4.636, 14.013], [8.673, 8.107, 7.429], [3.147, 9.31, 8.185], [9.038, 6.499, 16.554], [0.622, 5.43, 15.394], [10.129, 5.356, 16.742], [3.262, 2.797, 5.922], [2.335, 5.307, 9.032], [9.565, 6.504, 11.234], [10.446, 3.762, 11.313], [7.497, 4.556, 13.633], [7.344, 7.738, 10.711], [0.245, 10.005, 6.521], [3.632, 3.03, 24.324], [0.536, 2.525, 18.076], [0.502, 10.347, 17.315], [1.19, 3.03, 24.385], [8.113, 0.797, 20.43], [2.339, 4.779, 23.959], [8.84, 8.279, 22.371], [2.561, 2.947, 17.874], [-0.249, 6.528, 22.861], [8.88, 10.034, 24.321], [2.642, 4.644, 19.057], [6.563, 6.449, 20.912], [2.139, 9.702, 19.237], [2.332, 1.75, 19.709], [5.105, 1.612, 12.716], [8.88, 3.033, 24.323], [6.438, 3.031, 24.378], [2.338, 1.279, 23.958], [6.119, 1.281, 22.56], [4.61, 9.894, 20.679], [7.585, 4.78, 23.952], [9.162, 3.425, 18.91], [1.19, 10.027, 24.384], [-0.247, 3.031, 22.855], [8.842, 1.287, 22.367], [0.652, 0.64, 19.199], [4.258, 1.38, 20.122], [7.047, 3.29, 17.856], [7.775, 2.884, 20.391], [2.545, 1.413, 12.486], [2.339, 8.278, 23.961], [9.089, 1.307, 18.781], [8.191, 7.283, 20.222], [5.001, 6.531, 22.851], [6.115, 4.781, 22.561], [7.586, 8.28, 23.953], [7.866, 0.939, 16.279], [1.021, 5.188, 20.155], [3.592, 1.281, 22.373], [2.179, 6.683, 20.69], [6.439, 6.532, 24.376], [3.632, 10.033, 24.33], [5.92, 9.048, 19.047], [3.59, 8.285, 22.374], [3.003, 8.367, 20.389], [7.588, 1.281, 23.95], [0.867, 1.28, 22.569], [-0.246, 10.028, 22.854], [10.035, 6.546, 20.712], [6.451, 4.507, 20.196], [2.442, 7.504, 17.235], [5.001, 3.031, 22.852], [5.091, 6.638, 16.333], [7.571, 9.291, 20.3], [6.303, 0.748, 19.337], [0.865, 4.782, 22.573], [1.192, 6.528, 24.391], [3.635, 6.531, 24.327], [10.072, 10.347, 20.692], [6.44, 10.032, 24.379], [3.262, 4.364, 16.584], [-0.059, 3.444, 20.542], [8.836, 4.787, 22.368], [3.588, 4.785, 22.371], [8.88, 6.53, 24.332], [4.34, 2.042, 18.209], [0.867, 8.275, 22.572], [6.236, 1.522, 17.347], [5.001, 10.032, 22.855], [3.668, 6.01, 17.744], [5.045, 3.064, 20.764], [6.117, 8.282, 22.562], [5.303, 1.47, 15.608], [5.134, 9.902, 17.452], [5.183, 7.571, 14.2], [6.393, 9.269, 13.925], [4.374, 7.702, 19.172], [8.134, 5.254, 19.194], [7.076, 3.274, 14.48], [9.41, 0.86, 14.069], [7.199, 7.618, 18.412], [2.893, 9.676, 16.856], [0.218, 5.256, 18.257], [10.086, 1.534, 16.108], [3.581, 2.842, 14.766], [2.247, 1.563, 16.314], [1.491, 7.658, 13.921], [3.397, 8.76, 14.885], [6.905, 0.953, 14.062], [10.301, 1.726, 12.236], [7.032, 5.563, 16.995], [5.397, 5.211, 18.644], [0.643, 3.096, 14.12], [9.317, 3.91, 16.698]]}, "run_times": ["melt and quench of 2 cells with the learned potential PET-MAD, 64 runs (166 atoms): 2,112 to 5,669 s each on 4 vCPUs (AMD EPYC, Intel Xeon).", "r²SCAN relaxation, 128 runs (166 atoms): 172 to 1,540 s each on 16 vCPUs (AMD EPYC, Intel Xeon).", "HSE06 single point, 4 runs (166 atoms): 456 to 964 s each on 16 vCPUs (AMD EPYC, Intel Xeon)."]}